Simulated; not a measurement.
{"formula": "CaIrZnGe2", "space_group": "I-4m2", "property": "orbital make-up of the electronic states", "method": {"name": "r²SCAN, with Löwdin's projections of the states", "program": "our DFT code", "known_error": "In our tests on 61 crystals, our DFT code and VASP agreed within 0.05 eV on a centre and 1 point on a share nine times in ten, but another choice of orbitals often changes a share by 10 to 60% of itself, and typically moves a centre by 0.1 eV, or by 0.3 for an early metal's d and 0.7 for a metal's p."}, "notes": ["Our DFT code projects the states on free atoms' orbitals, made orthogonal by Löwdin's method, and our own script averages over energy, so counts and shares are approximate.", "A shell's centre is the mean energy of the middle 80% of its filled states, over all its element's atoms, and its marks are the means around their 10% and 90% points. Its count includes its share of the bonds, so a formally empty shell has one too.", "In our tests against measurement (in arXiv:1505.05245 and arXiv:2007.11150), r²SCAN put the d states of Zn and Cd 1.6 to 3.2 eV too high.", "Energies are from the Fermi level, and states are counted down to −12 eV, or −17 for Zn 3d, Ge 4s and Ge 4p. A shell may have gaps between its marks, so its centre is a mean and needn't be a level. Weight in a distant band can pull a mark far out, and the centre too.", "Densities of states are of both spins, and are converged to about 5%, except beside narrow peaks and in dips. Those at the Fermi level are averaged over about 0.1 eV, so beside a steep edge they take in its tail.", "The rest of the states lies in shells that aren't named, such as most elements' outer s, or in no orbital, as between the atoms. Most metals' empty p shells aren't projected on, so their neighbours' counts and shares take in part of that weight.", "The empty d shell of Ca is projected on for the shares, and not for the counts.", "The d shell of Ca is wide enough to take in part of the neighbours' states, so its weight at the Fermi level can be too high.", "These states are calculated without spin–orbit coupling, which would split Ir 5d."], "structure": {"cell": {"a": 4.11, "c": 10.756}, "sites": [["Ca", "2a", 0, 0, 0], ["Ir", "2c", 0, 0.5, 0.25], ["Zn", "2d", 0, 0.5, 0.75], ["Ge", "4e", 0, 0, 0.3816]], "relaxed_in": "r²SCAN", "starting_structure": "a calculated one from the Alexandria database"}, "values": {"filled_shells": {"Ir 5d": {"electrons_per_atom": 8.3, "centre_eV": -2.83, "lower_mark_eV": -5.0, "upper_mark_eV": -0.9}, "Zn 3d": {"electrons_per_atom": 9.9, "centre_eV": -7.85, "lower_mark_eV": -8.2, "upper_mark_eV": -7.4}, "Ge 4s": {"electrons_per_atom": 1.5, "centre_eV": -9.39, "lower_mark_eV": -11.2, "upper_mark_eV": -3.5}, "Ge 4p": {"electrons_per_atom": 3.4, "centre_eV": -3.65, "lower_mark_eV": -7.2, "upper_mark_eV": -0.8}}, "states_at_the_fermi_level_per_eV_per_atom": 0.49, "mean_states_per_eV_per_atom_in_ranges_from_the_fermi_level": {"−1.5 to 0 eV": 0.54, "−0.3 to 0 eV": 0.47, "0 to 0.3 eV": 0.53, "0 to 1.5 eV": 0.3}, "shares_at_the_fermi_level_percent": {"Ir 5d": 38, "Ge 4p": 32, "Ca 3d": 16, "Ge 4s": 3, "Zn 3d": 1, "the rest": 9}, "states_at_the_fermi_level_per_eV_per_atom_of_its_element": {"Ca 3d": 0.39, "Ir 5d": 0.92, "Zn 3d": 0.025, "Ge 4s": 0.042, "Ge 4p": 0.39}}, "ground_state": {"method": "r²SCAN", "program": "our DFT code", "energy_above_hull_meV_per_atom": 90, "magnetic_order": "none"}, "notes_on_the_results": {"notes": ["Within 1.5 eV of the Fermi level the density of states, per eV and atom and averaged over about 0.1 eV, is highest (0.77) at −1.35 eV. It stays above half of that from −1.73 to +0.33 eV, which reaches beyond those 1.5 eV. Within 1.5 eV of the Fermi level it is lowest (0.17) at the upper end of that range."]}, "run_times": {"this_property": ["Our DFT code, r²SCAN single point with density of states, 2 runs (5 atoms, 9×9×9 k-mesh, 17×17×17 k-mesh for the density of states): 92 to 94 s each on 4 vCPUs (Intel Xeon).", "Of these, the runs added for the analysis of the shells (methods run: r²SCAN) used 6.3 vCPU-minutes.", "Of these, the runs added for the analysis of the Fermi level (methods run: r²SCAN) used 6.1 vCPU-minutes.", "A calculation may also rest on runs that weren't added for it."]}}